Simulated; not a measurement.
{"material": "Pb(001) on Sn-ended Zr₂SnC(0001) (211 MAX structure)", "family": "metal films on conducting carbides and nitrides", "design": {"metal": "Pb(001)", "substrate": "Zr2SnC(0001):Sn"}, "interface": "Pb(001) on Sn-ended Zr₂SnC(0001) (211 MAX structure)", "metal_structure": "fcc", "model": "A clean film on a clean face, at 0 K. It is strained to a common cell with at least six of its atoms to a layer, and never to a smaller one or a multiple of that, even where the two lattices match, so it usually meets the face at many different sites. The work of adhesion is the work to part them, or twice the metal's surface energy if that is less. The contact angle follows from it by the Young–Dupré equation.", "method": "r²SCAN+rVV10 with PAW at 450 eV, in the DFT code. The learned potential PET-MAD searched for the face's reconstruction and the film's placing, and DFT relaxed the lowest that it found, with the ceramic's lower half held and the film's outer layers rigid. There is no dipole correction. Each material's crystal and surface energy, and an insulator's band edges, were calculated once beforehand, and aren't among this design's timed runs.", "check_against_measurements": {"summary": "The work of adhesion was compared with published wetting, mostly read at second hand (Samsonov 1980, Xiao 1996, Nicholas 1998, Frage 2002, and others). Nearly all is of liquid drops, whose works were divided by 0.78, the median ratio of the liquids' measured tensions to the calculated surface energies. Only six pairs on these crystals were scored, too few for a verdict. Changes between Ag, Cu, Co and Ni on TiN were 0.89 J/m² off, against 1.68 for predicting none. The one change of substrate was 2.7 J/m² off, against a single doubtful angle for Co on ZrN, so the least change is supported only for a change of metal. On TiN and TiC, Ag, Cu, Co and Sn came out 0.5 to 1.2 J/m² too high. Pairs that reacted in the laboratory or were disputed were left out, though some are allowed here, such as Co on TiC. The angle was not scored, and the height is unchecked. Those six are all on the rock salt structure. Two that were found later, Cu on Mo₂C and Ag on Ti₂SnC, were missed by 0.1 and 0.2 J/m². The second was calculated to wet fully, so its value is just twice silver's surface energy. The other structures are unchecked, as are films of Sb, Bi and compounds.", "properties": {"work of adhesion": {"bar": "missed, with an error in a change of 1.30 J/m² where at most 0.45 was allowed, on 4 independent changes where 8 were needed", "least_change_taken_as_resolved": "1.5 J/m²"}}}, "warnings": ["This face's ending names its highest atoms, or an ionic crystal's highest cation, which needn't make up its whole outer plane."], "work_of_adhesion_J_per_m2": 0.93, "work_to_part_J_per_m2": 1.26, "work_to_part_before_sides_relax_J_per_m2": 1.41, "work_to_part_by_PET_MAD_J_per_m2": 0.9, "given_back_as_sides_relax_J_per_m2": {"film": 0.1, "ceramic": 0.05}, "contact_angle_degrees": 0, "metal_surface_energy_J_per_m2": 0.47, "ceramic_surface_energy_mean_of_both_faces_J_per_m2": 2.14, "first_layer_above_highest_ceramic_atom_angstrom": 2.75, "first_layer_to_nearest_ceramic_atom": {"Pb–Sn": {"least_angstrom": 3.04, "mean_angstrom": 3.09, "film_atoms": 11, "film_atoms_near_the_least": 11, "near_means_within_angstrom": 0.35}, "Pb–Zr": {"least_angstrom": 4.94, "mean_angstrom": 5.4, "film_atoms": 11, "film_atoms_near_the_least": 2, "near_means_within_angstrom": 0.35}, "Pb–C": {"least_angstrom": 6.39, "mean_angstrom": 6.64, "film_atoms": 11, "film_atoms_near_the_least": 7, "near_means_within_angstrom": 0.35}}, "in_the_top_angstrom_of_a_cell_of_the_bare_face": "1 Sn", "area_angstrom2": 137.3, "film_principal_strains": [0.059, -0.0392], "angle_as_laid_between_film_shortest_in_plane_bond_and_face_shortest_repeat_degrees": 12.7, "k_mesh": [2, 2, 1], "crystals": ["Zr₂SnC is indexed in P63/mmc, with a = 3.366 Å, c = 14.620 Å, as DFT relaxed it. It started from the Materials Project's entry mp-4613, which PET-MAD relaxed first."], "structure_relaxed_by_PET_MAD": {"cell_angstrom": [[0.0, 11.658, 0.0], [-11.779, 2.915, 0.0], [0.0, 0.0, 33.687]], "elements": ["Sn", "Sn", "Sn", "Sn", "Sn", "Sn", "Sn", "Sn", "Sn", "Sn", "Sn", "Sn", "Sn", "Sn", "Zr", "Zr", "Zr", "Zr", "Zr", "Zr", "Zr", "Zr", "Zr", "Zr", "Zr", "Zr", "Zr", "Zr", "C", "C", "C", "C", "C", "C", "C", "C", "C", "C", "C", "C", "C", "C", "Zr", "Zr", "Zr", "Zr", "Zr", "Zr", "Zr", "Zr", "Zr", "Zr", "Zr", "Zr", "Zr", "Zr", "Sn", "Sn", "Sn", "Sn", "Sn", "Sn", "Sn", "Sn", "Sn", "Sn", "Sn", "Sn", "Sn", "Sn", "Zr", "Zr", "Zr", "Zr", "Zr", "Zr", "Zr", "Zr", "Zr", "Zr", "Zr", "Zr", "Zr", "Zr", "C", "C", "C", "C", "C", "C", "C", "C", "C", "C", "C", "C", "C", "C", "Zr", "Zr", "Zr", "Zr", "Zr", "Zr", "Zr", "Zr", "Zr", "Zr", "Zr", "Zr", "Zr", "Zr", "Pb", "Pb", "Pb", "Pb", "Pb", "Pb", "Pb", "Pb", "Pb", "Pb", "Pb", "Pb", "Pb", "Pb", "Pb", "Pb", "Pb", "Pb", "Pb", "Pb", "Pb", "Pb", "Pb", "Pb", "Pb", "Pb", "Pb", "Pb", "Pb", "Pb", "Pb", "Pb", "Pb", "Pb", "Pb", "Pb", "Pb", "Pb", "Pb", "Pb", "Pb", "Pb", "Pb", "Pb"], "positions_angstrom": [[-1.693, 6.846, 17.76], [-10.059, 9.632, 17.778], [-6.772, 9.786, 17.776], [-0.026, 3.941, 17.778], [-8.386, 6.751, 17.756], [-5.057, 6.877, 17.807], [-1.602, 0.917, 17.786], [-10.107, 3.968, 17.821], [-6.678, 3.858, 17.749], [-3.32, 3.891, 17.782], [-0.012, 9.647, 17.82], [-8.504, 12.683, 17.777], [-5.107, 12.606, 17.775], [-3.394, 9.735, 17.752], [-11.779, 10.688, 15.323], [-8.417, 10.688, 15.319], [-5.052, 10.688, 15.318], [-10.104, 7.769, 15.318], [-6.738, 7.772, 15.319], [-3.372, 7.773, 15.324], [-11.788, 4.864, 15.317], [-8.423, 4.853, 15.315], [-5.054, 4.862, 15.315], [-1.691, 4.863, 15.322], [-10.102, 13.607, 15.319], [-6.738, 1.942, 15.309], [-3.372, 1.941, 15.311], [-1.685, 10.687, 15.315], [-10.102, 11.661, 14.074], [-6.738, 11.657, 14.068], [-3.369, 11.658, 14.07], [-8.419, 8.744, 14.074], [-5.054, 8.744, 14.072], [-1.686, 8.742, 14.073], [-10.102, 5.829, 14.071], [-6.738, 5.83, 14.076], [-3.37, 5.832, 14.072], [-0.004, 5.831, 14.075], [-8.421, 2.914, 14.068], [-5.053, 2.917, 14.074], [-1.69, 2.917, 14.074], [-0.006, 11.662, 14.071], [-1.687, 6.804, 12.824], [-10.102, 9.719, 12.826], [-6.736, 9.717, 12.823], [-0.007, 3.89, 12.823], [-8.419, 6.804, 12.823], [-5.054, 6.804, 12.824], [-1.688, 0.975, 12.822], [-10.103, 3.889, 12.822], [-6.736, 3.89, 12.821], [-3.371, 3.89, 12.823], [-0.005, 9.718, 12.825], [-8.42, 12.631, 12.82], [-5.053, 12.632, 12.821], [-3.37, 9.716, 12.823], [0.0, 7.772, 10.399], [-8.414, 10.687, 10.399], [-5.048, 10.687, 10.399], [-10.096, 7.772, 10.399], [-6.731, 7.772, 10.399], [-3.366, 7.772, 10.399], [0.0, 1.943, 10.399], [-8.414, 4.858, 10.399], [-5.048, 4.858, 10.399], [-1.683, 4.858, 10.399], [-10.096, 13.602, 10.399], [-6.731, 1.943, 10.399], [-3.366, 1.943, 10.399], [-1.683, 10.687, 10.399], [-1.684, 6.805, 7.977], [-10.098, 9.72, 7.977], [-6.732, 9.72, 7.977], [-0.002, 3.89, 7.977], [-8.415, 6.805, 7.977], [-5.05, 6.805, 7.977], [-1.684, 0.976, 7.977], [-10.098, 3.89, 7.977], [-6.732, 3.89, 7.977], [-3.367, 3.89, 7.977], [-0.002, 9.72, 7.977], [-8.415, 12.634, 7.977], [-5.05, 12.634, 7.977], [-3.367, 9.72, 7.977], [-10.098, 11.663, 6.723], [-6.732, 11.663, 6.723], [-3.367, 11.663, 6.723], [-8.415, 8.748, 6.723], [-5.05, 8.748, 6.723], [-1.684, 8.748, 6.723], [-10.098, 5.834, 6.723], [-6.732, 5.834, 6.723], [-3.367, 5.834, 6.723], [-0.002, 5.834, 6.723], [-8.415, 2.919, 6.723], [-5.05, 2.919, 6.723], [-1.684, 2.919, 6.723], [-0.002, 0.004, 6.723], [-0.002, 7.777, 5.5], [-8.415, 10.691, 5.5], [-5.05, 10.691, 5.5], [-10.098, 7.777, 5.5], [-6.733, 7.777, 5.5], [-3.367, 7.777, 5.5], [-0.002, 1.947, 5.5], [-8.415, 4.862, 5.5], [-5.05, 4.862, 5.5], [-1.684, 4.862, 5.5], [-10.098, 13.606, 5.5], [-6.733, 1.947, 5.5], [-3.367, 1.947, 5.5], [-1.684, 10.691, 5.5], [-5.889, 8.732, 20.549], [-4.589, 5.145, 20.415], [-3.342, 1.674, 20.282], [-2.686, 9.896, 20.708], [-10.102, 10.6, 20.684], [-8.852, 7.2, 20.729], [-7.819, 3.87, 20.613], [-7.011, 12.151, 20.464], [-1.532, 6.583, 20.773], [-12.071, 6.182, 20.751], [-11.202, 14.211, 20.481], [-4.722, 11.071, 23.028], [-3.675, 7.588, 23.114], [-2.59, 4.096, 23.127], [-1.487, 0.68, 23.13], [-9.013, 13.18, 23.056], [-7.894, 9.744, 23.097], [-6.787, 6.152, 23.081], [-5.726, 2.733, 22.974], [-12.181, 11.866, 23.173], [-11.1, 8.39, 23.171], [-10.055, 4.876, 23.165], [-5.758, 8.648, 25.71], [-4.687, 5.203, 25.71], [-3.616, 1.758, 25.71], [-2.545, 9.972, 25.71], [-10.041, 10.767, 25.71], [-8.97, 7.323, 25.71], [-7.899, 3.878, 25.71], [-6.829, 12.092, 25.71], [-1.474, 6.528, 25.71], [-12.183, 5.998, 25.71], [-11.112, 14.212, 25.71], [-4.687, 11.032, 28.187], [-3.616, 7.588, 28.187], [-2.545, 4.143, 28.187], [-1.474, 0.699, 28.187], [-8.97, 13.152, 28.187], [-7.899, 9.707, 28.187], [-6.829, 6.263, 28.187], [-5.758, 2.818, 28.187], [-12.183, 11.827, 28.187], [-11.112, 8.383, 28.187], [-10.041, 4.938, 28.187]]}, "structure_relaxed_by_DFT": {"cell_angstrom": [[0.0, 11.658, 0.0], [-11.779, 2.915, 0.0], [0.0, 0.0, 33.687]], "elements": ["Sn", "Sn", "Sn", "Sn", "Sn", "Sn", "Sn", "Sn", "Sn", "Sn", "Sn", "Sn", "Sn", "Sn", "Zr", "Zr", "Zr", "Zr", "Zr", "Zr", "Zr", "Zr", "Zr", "Zr", "Zr", "Zr", "Zr", "Zr", "C", "C", "C", "C", "C", "C", "C", "C", "C", "C", "C", "C", "C", "C", "Zr", "Zr", "Zr", "Zr", "Zr", "Zr", "Zr", "Zr", "Zr", "Zr", "Zr", "Zr", "Zr", "Zr", "Sn", "Sn", "Sn", "Sn", "Sn", "Sn", "Sn", "Sn", "Sn", "Sn", "Sn", "Sn", "Sn", "Sn", "Zr", "Zr", "Zr", "Zr", "Zr", "Zr", "Zr", "Zr", "Zr", "Zr", "Zr", "Zr", "Zr", "Zr", "C", "C", "C", "C", "C", "C", "C", "C", "C", "C", "C", "C", "C", "C", "Zr", "Zr", "Zr", "Zr", "Zr", "Zr", "Zr", "Zr", "Zr", "Zr", "Zr", "Zr", "Zr", "Zr", "Pb", "Pb", "Pb", "Pb", "Pb", "Pb", "Pb", "Pb", "Pb", "Pb", "Pb", "Pb", "Pb", "Pb", "Pb", "Pb", "Pb", "Pb", "Pb", "Pb", "Pb", "Pb", "Pb", "Pb", "Pb", "Pb", "Pb", "Pb", "Pb", "Pb", "Pb", "Pb", "Pb", "Pb", "Pb", "Pb", "Pb", "Pb", "Pb", "Pb", "Pb", "Pb", "Pb", "Pb"], "positions_angstrom": [[-1.699, 6.83, 17.748], [-10.068, 9.653, 17.78], [-6.768, 9.782, 17.773], [0.005, 3.912, 17.767], [-8.378, 6.752, 17.75], [-5.064, 6.88, 17.799], [-1.606, 0.934, 17.759], [-10.108, 3.922, 17.832], [-6.671, 3.853, 17.76], [-3.312, 3.859, 17.77], [0.0, 9.683, 17.819], [-8.472, 12.657, 17.786], [-5.092, 12.597, 17.772], [-3.38, 9.724, 17.756], [-11.773, 10.69, 15.336], [-8.415, 10.687, 15.327], [-5.046, 10.69, 15.324], [-10.093, 7.771, 15.328], [-6.729, 7.774, 15.328], [-3.369, 7.77, 15.33], [-11.772, 4.86, 15.326], [-8.414, 4.854, 15.33], [-5.041, 4.862, 15.326], [-1.679, 4.857, 15.331], [-10.096, 13.606, 15.332], [-6.728, 1.942, 15.318], [-3.361, 1.94, 15.315], [-1.674, 10.686, 15.326], [-10.095, 11.661, 14.074], [-6.729, 11.658, 14.068], [-3.36, 11.656, 14.07], [-8.414, 8.746, 14.07], [-5.046, 8.745, 14.07], [-1.679, 8.742, 14.075], [-10.092, 5.829, 14.07], [-6.73, 5.83, 14.075], [-3.362, 5.832, 14.071], [0.002, 5.831, 14.074], [-8.412, 2.914, 14.072], [-5.046, 2.917, 14.073], [-1.677, 2.915, 14.07], [0.004, 11.66, 14.07], [-1.679, 6.803, 12.819], [-10.095, 9.714, 12.816], [-6.729, 9.717, 12.816], [0.003, 3.89, 12.815], [-8.41, 6.8, 12.816], [-5.047, 6.802, 12.816], [-1.677, 0.971, 12.815], [-10.093, 3.887, 12.816], [-6.727, 3.888, 12.817], [-3.362, 3.888, 12.816], [0.004, 9.713, 12.817], [-8.414, 12.631, 12.817], [-5.044, 12.63, 12.814], [-3.361, 9.714, 12.817], [0.0, 7.772, 10.399], [-8.414, 10.687, 10.399], [-5.048, 10.687, 10.399], [-10.096, 7.772, 10.399], [-6.731, 7.772, 10.399], [-3.366, 7.772, 10.399], [0.0, 1.943, 10.399], [-8.414, 4.858, 10.399], [-5.048, 4.858, 10.399], [-1.683, 4.858, 10.399], [-10.096, 13.602, 10.399], [-6.731, 1.943, 10.399], [-3.366, 1.943, 10.399], [-1.683, 10.687, 10.399], [-1.684, 6.805, 7.977], [-10.098, 9.72, 7.977], [-6.732, 9.72, 7.977], [-0.002, 3.89, 7.977], [-8.415, 6.805, 7.977], [-5.05, 6.805, 7.977], [-1.684, 0.976, 7.977], [-10.098, 3.89, 7.977], [-6.732, 3.89, 7.977], [-3.367, 3.89, 7.977], [-0.002, 9.72, 7.977], [-8.415, 12.634, 7.977], [-5.05, 12.634, 7.977], [-3.367, 9.72, 7.977], [-10.098, 11.663, 6.723], [-6.732, 11.663, 6.723], [-3.367, 11.663, 6.723], [-8.415, 8.748, 6.723], [-5.05, 8.748, 6.723], [-1.684, 8.748, 6.723], [-10.098, 5.834, 6.723], [-6.732, 5.834, 6.723], [-3.367, 5.834, 6.723], [-0.002, 5.834, 6.723], [-8.415, 2.919, 6.723], [-5.05, 2.919, 6.723], [-1.684, 2.919, 6.723], [-0.002, 0.004, 6.723], [-0.002, 7.777, 5.5], [-8.415, 10.691, 5.5], [-5.05, 10.691, 5.5], [-10.098, 7.777, 5.5], [-6.733, 7.777, 5.5], [-3.367, 7.777, 5.5], [-0.002, 1.947, 5.5], [-8.415, 4.862, 5.5], [-5.05, 4.862, 5.5], [-1.684, 4.862, 5.5], [-10.098, 13.606, 5.5], [-6.733, 1.947, 5.5], [-3.367, 1.947, 5.5], [-1.684, 10.691, 5.5], [-5.848, 8.739, 20.546], [-4.62, 5.116, 20.355], [-3.288, 1.636, 20.25], [-2.621, 9.887, 20.714], [-10.134, 10.703, 20.675], [-8.858, 7.244, 20.721], [-7.86, 3.884, 20.621], [-6.976, 12.182, 20.51], [-1.524, 6.514, 20.763], [-12.09, 6.195, 20.749], [-11.21, 14.182, 20.516], [-4.716, 11.067, 22.968], [-3.671, 7.531, 23.042], [-2.614, 4.055, 23.12], [-1.464, 0.666, 23.159], [-9.039, 13.198, 23.084], [-7.901, 9.824, 23.029], [-6.8, 6.224, 23.063], [-5.762, 2.765, 22.973], [-12.194, 11.81, 23.19], [-11.09, 8.405, 23.156], [-10.072, 4.936, 23.148], [-5.758, 8.644, 25.604], [-4.687, 5.199, 25.604], [-3.616, 1.755, 25.604], [-2.546, 9.969, 25.604], [-10.041, 10.764, 25.604], [-8.971, 7.319, 25.604], [-7.9, 3.874, 25.604], [-6.829, 12.088, 25.604], [-1.475, 6.524, 25.604], [-12.183, 5.994, 25.604], [-11.112, 14.208, 25.604], [-4.687, 11.028, 28.081], [-3.616, 7.584, 28.081], [-2.546, 4.139, 28.081], [-1.475, 0.695, 28.081], [-8.971, 13.148, 28.081], [-7.9, 9.704, 28.081], [-6.829, 6.259, 28.081], [-5.758, 2.815, 28.081], [-12.183, 11.823, 28.081], [-11.112, 8.379, 28.081], [-10.041, 4.934, 28.081]]}, "work_of_adhesion_is_capped": "The calculated work to part is larger than the metal's own work of cohesion, so the work of adhesion is the latter. The work to part is the interface's, and a margin of under about 0.1 J/m² doesn't settle which would break first.", "run_times": ["search of a film's placings with PET-MAD (156 atoms): 47 s on 16 vCPUs (AMD EPYC).", "r²SCAN+rVV10 relaxation of a slab, 5 runs (44 to 156 atoms): 28 to 1,027 s each on 16 vCPUs (AMD EPYC, Intel Xeon)."]}